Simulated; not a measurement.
{"material": "Fm-3m HfN(100) on Pm-3m VRh₃(110)", "family": "joints between two conductors", "design": {"substrate": "VRh3", "film": "HfN", "fit": 1}, "method": "One abrupt interface between two stoichiometric slabs in vacuum, at 0 K, with the film strained to the substrate. Indices are on the axes of each space group's standard setting. Each crystal was relaxed beforehand in r²SCAN+rVV10 in VASP. The learned potential PET-MAD ranked its faces and endings, and with D3 chose the arrangement, and but for magnetic metals and some other magnets set the film's thinning and inner displacements and each slab's far face, which DFT holds as they are. r²SCAN+rVV10 in our DFT code (PAW, 480 eV, dipole correction) relaxed up to 6 Å on each side of the interface, and the same atoms of each slab alone, for up to three pairs of endings. The values are those of the pair with the highest work of separation less the cost of its two cuts, which is the potential's less what the bare slabs gain in DFT.", "check_against_measurements": {"summary": "The works were compared with published values for 30 pairs. The 6 pairs of solid elements, whose values rest on estimated surface energies, were 0.27 J/m² off (root mean square), but the 24 of a metal on a carbide, nitride or boride, mostly measured as liquid drops and then raised by 28% (the median by which the solid metals' calculated surface energies exceed their liquids' measured surface tensions), were 1.3 J/m² too high on average, and their differences hardly beat predicting none (1.15 against 1.26 J/m²). The work functions of 41 faces, nearly all of elements, were 0.31 eV off, and 0.11 eV too low on average. Works between other compounds, and the distance, are unchecked. About a fifth of the library was added after this comparison: most of its magnets, ordered alloys and semimetals, every crystal of over 24 atoms, and those with Pr, Nd or a noble gas.", "properties": {"work of separation": {"bar": "missed, with an error in a change of 1.18 J/m², against a bar of 0.45 and 1.44 for predicting no change", "least_change_taken_as_resolved": "1.45 J/m²"}, "contact potential": {"bar": "missed, with an error in a change of 0.41 eV, against a bar of 0.30 and 0.82 for predicting no change", "least_change_taken_as_resolved": "0.45 eV"}}}, "warnings": ["Nothing tests how far the two crystals would react in time, or whether this interface could be grown. Other faces, endings or oxygen contents can give very different values."], "caution": "Some of these results are doubtful; see the notes after them.", "substrate": {"formula": "VRh3", "space_group": "Pm-3m", "lattice_lengths_A": [3.769, 3.769, 3.769], "face": "(110)", "cells_in_the_ending": 1, "outer_planes_before_relaxing": "Rh, VRh at 1.3 Å, Rh₂ at 2.7 Å (the cut goes through a plane of Rh₂, and leaves it partly filled, with Rh)", "on_the_relaxed_bare_face": "each element's outermost atom lies at a depth of 0.0 Å for Rh and 1.3 Å for V", "bare_work_function_eV": 4.19}, "film": {"formula": "HfN", "space_group": "Fm-3m", "lattice_lengths_A": [4.514, 4.514, 4.514], "face": "(100)", "cells_in_the_ending": 1, "outer_planes_before_relaxing": "HfN, HfN at 2.3 Å", "on_the_relaxed_bare_face": "each element's outermost atom lies at a depth of 0.0 Å for N and 0.2 Å for Hf", "note": "The lattice lengths are the unstrained crystal's, and the bare levels the strained film's.", "bare_work_function_eV": 2.18}, "fit": "6 cells of HfN(100) on 3 of VRh₃(110), with [011] along [1-11], in 60.3 Å² and 132 atoms; the film is strained by +2.3% and −3.6% in the plane and +0.4% along its normal", "values": {"work_of_separation_J_per_m2": 3.66, "shortest_distance_across_A": 2.08, "contact_potential_eV": -2.01}, "standard_errors": {"work_of_separation_J_per_m2": 0.11, "contact_potential_eV": 0.07, "shortest_distance_across_A": 0.06}, "definitions": {"work_of_separation_J_per_m2": "The energy to part the interface into two relaxed slabs, with the film still strained.", "shortest_distance_across_A": "The shortest distance between an atom of the substrate and one of the film.", "contact_potential_eV": "The film's work function less the substrate's, on the bare faces that join.", "standard_errors": "Rough allowances for tied endings, a field in a slab, charge in r²SCAN's bands or a semimetal's gap on the k-mesh. They aren't statistical, and leave out the method's own error."}, "search": ["the learned potential PET-MAD, with D3's dispersion, relaxed 30 placings of 3 pairs of endings, and has a work of separation of 3.58 J/m² for this one", "VRh₃ ends, before relaxing and in one cell of its face, in Rh, VRh at 1.3 Å, Rh₂ at 2.7 Å (the cut goes through a plane of Rh₂, and leaves it partly filled, with Rh)", "HfN ends, before relaxing and in one cell of its face, in HfN, HfN at 2.3 Å"], "other_endings": ["in the same DFT with VRh₃ ending in Rh₂, VRh at 1.3 Å, Rh₂ at 2.7 Å, which ranks 0.04 J/m² behind: contact potential −2.14 eV and work of separation 3.44 J/m², with a bare work function of 4.32 eV for VRh₃ and N–Rh nearest across (its joined cell's furthest atom, of Rh, moved 0.55 Å)", "in the same DFT with VRh₃ ending in VRh, Rh₂ at 1.3 Å, VRh at 2.7 Å, which ranks 0.36 J/m² behind: contact potential −2.14 eV and work of separation 3.11 J/m², with a bare work function of 4.32 eV for VRh₃ and N–V nearest across (its joined cell's furthest atom, of V, moved 1.17 Å)", "another pair of endings ties with the first, in this ranking or in the potential's alone, so its values could have come first"], "bonding": "shortest distance across 2.08 Å (N–Rh, the film's atom first); contacts within 1.17 times their covalent radii and 0.7 Å of both atoms' shortest: N–Rh 5.0 per nm² at 2.08–2.13 Å, Hf–Rh 16.6 per nm² at 2.64–3.40 Å, Hf–V 5.0 per nm² at 3.18–3.28 Å", "structure": {"cell_A": [[3.769, 5.331, 0.0], [-7.539, 5.331, 0.0], [0.0, 0.0, 40.32]], "symbols": "Rh V Rh Rh Rh V Rh Rh Rh V Rh Rh Rh V Rh Rh Rh V Rh Rh Rh V Rh Rh Rh V Rh Rh Rh V Rh Rh Rh V Rh Rh Rh V Rh Rh Rh V Rh Rh Rh V Rh Rh Rh V Rh Rh Rh V Rh Rh Rh V Rh Rh Hf N Hf N Hf N Hf N Hf N Hf N Hf N Hf N Hf N Hf N Hf N Hf N Hf N Hf N Hf N Hf N Hf N Hf N Hf N Hf N Hf N Hf N Hf N Hf N Hf N Hf N Hf N Hf N Hf N Hf N Hf N Hf N Hf N Hf N Hf N Hf N", "substrate_atoms": 60, "positions_from_the_learned_potential_A": [[-5.65, 4.67, 7.08], [-3.77, 5.38, 8.32], [-3.77, 8.03, 8.22], [-1.89, 6.67, 9.48], [-1.89, 9.29, 9.56], [-3.77, 7.99, 10.8], [-3.77, 5.33, 10.87], [-5.66, 4.0, 12.19], [-1.89, 6.66, 12.17], [-3.77, 5.33, 13.5], [-3.77, 8.0, 13.5], [-1.89, 6.67, 14.89], [-1.87, 9.32, 14.8], [-3.77, 8.0, 16.07], [-3.77, 5.3, 16.17], [-1.92, 9.25, 17.41], [-2.05, 6.63, 17.76], [-4.04, 5.3, 18.8], [-4.27, 7.61, 19.15], [-2.32, 9.1, 19.88], [1.89, 4.67, 7.08], [0.0, 0.05, 8.32], [-0.0, 2.7, 8.22], [-5.66, 6.67, 9.48], [1.88, 3.96, 9.56], [0.0, 2.65, 10.8], [-0.0, 0.0, 10.87], [1.88, 4.0, 12.19], [-5.66, 6.66, 12.17], [0.0, 0.0, 13.5], [-0.0, 2.67, 13.5], [-5.63, 6.64, 14.75], [1.85, 4.0, 14.83], [-0.01, 2.72, 16.28], [-3.78, 10.64, 16.07], [1.96, 3.98, 17.45], [-5.68, 6.7, 17.3], [-7.27, 5.58, 18.59], [0.21, 2.69, 19.0], [2.15, 4.85, 19.89], [-1.88, 4.67, 7.08], [0.0, 5.38, 8.32], [-3.77, 2.7, 8.22], [-1.89, 1.34, 9.48], [-1.89, 3.96, 9.56], [0.0, 7.99, 10.8], [-0.0, 5.33, 10.87], [-1.89, 4.0, 12.19], [-1.89, 1.33, 12.17], [-0.0, 5.33, 13.5], [0.0, 8.0, 13.5], [-1.91, 1.35, 14.86], [-1.88, 4.01, 14.82], [0.01, 7.98, 16.2], [-0.01, 5.37, 16.21], [-1.88, 3.94, 17.45], [-1.8, 1.33, 17.65], [-0.01, 5.43, 18.69], [-0.03, 7.96, 18.88], [-1.94, 4.35, 19.91], [2.41, 5.15, 33.03], [0.21, 4.71, 33.24], [0.21, 4.71, 30.87], [2.41, 5.15, 30.89], [2.41, 5.15, 28.62], [0.21, 4.71, 28.62], [0.21, 4.71, 26.36], [2.41, 5.15, 26.35], [2.41, 5.16, 24.09], [0.2, 4.7, 24.02], [0.17, 4.68, 21.72], [2.42, 5.17, 21.95], [-2.62, 8.71, 33.03], [-4.82, 8.26, 33.24], [-4.82, 8.26, 30.87], [-2.62, 8.71, 30.89], [-2.62, 8.71, 28.62], [-4.82, 8.26, 28.62], [-4.82, 8.26, 26.37], [-2.62, 8.7, 26.36], [-2.62, 8.7, 24.1], [-4.83, 8.26, 24.03], [-4.83, 8.23, 21.67], [-2.63, 8.7, 21.96], [-0.11, 6.93, 33.03], [-2.3, 6.48, 33.24], [-2.31, 6.48, 30.87], [-0.11, 6.93, 30.89], [-0.11, 6.93, 28.62], [-2.31, 6.49, 28.62], [-2.3, 6.48, 26.38], [-0.11, 6.93, 26.36], [-0.11, 6.93, 24.08], [-2.3, 6.48, 24.03], [-2.32, 6.53, 21.44], [-0.12, 6.92, 21.92], [0.52, 2.49, 33.03], [-1.68, 2.04, 33.24], [-1.68, 2.04, 30.87], [0.52, 2.49, 30.89], [0.52, 2.49, 28.62], [-1.68, 2.04, 28.62], [-1.68, 2.04, 26.38], [0.52, 2.49, 26.37], [0.5, 2.47, 24.11], [-1.69, 2.04, 24.03], [-1.71, 2.0, 21.39], [0.49, 2.47, 21.93], [-4.5, 6.04, 33.03], [-6.7, 5.6, 33.24], [-6.7, 5.6, 30.87], [-4.5, 6.04, 30.89], [-4.51, 6.04, 28.62], [-6.7, 5.6, 28.62], [-6.7, 5.6, 26.36], [-4.5, 6.04, 26.38], [-4.49, 6.05, 24.12], [-6.7, 5.59, 24.01], [-6.67, 5.65, 21.64], [-4.49, 6.04, 21.98], [-1.99, 4.26, 33.03], [-4.19, 3.82, 33.24], [-4.19, 3.82, 30.87], [-1.99, 4.26, 30.89], [-1.99, 4.26, 28.62], [-4.19, 3.82, 28.62], [-4.19, 3.82, 26.37], [-1.99, 4.26, 26.36], [-2.0, 4.26, 24.1], [-4.19, 3.81, 24.03], [-4.16, 3.83, 21.69], [-2.0, 4.25, 21.98]], "relaxed_positions_A": [[-5.65, 4.67, 7.08], [-3.77, 5.38, 8.32], [-3.77, 8.03, 8.22], [-1.89, 6.67, 9.48], [-1.89, 9.29, 9.56], [-3.77, 7.99, 10.8], [-3.77, 5.33, 10.87], [-5.66, 4.0, 12.19], [-1.89, 6.66, 12.17], [-3.77, 5.33, 13.5], [-3.77, 8.0, 13.5], [-1.9, 6.66, 14.87], [-1.87, 9.32, 14.79], [-3.76, 7.98, 16.1], [-3.77, 5.31, 16.2], [-1.91, 9.23, 17.42], [-2.01, 6.59, 17.81], [-4.06, 5.34, 18.83], [-4.21, 7.62, 19.13], [-2.28, 9.11, 19.92], [1.89, 4.67, 7.08], [0.0, 0.05, 8.32], [-0.0, 2.7, 8.22], [-5.66, 6.67, 9.48], [1.88, 3.96, 9.56], [0.0, 2.65, 10.8], [-0.0, 0.0, 10.87], [1.88, 4.0, 12.19], [-5.66, 6.66, 12.17], [0.0, 0.0, 13.5], [0.0, 2.67, 13.5], [-5.64, 6.64, 14.77], [1.86, 4.0, 14.82], [-0.02, 2.69, 16.26], [-3.78, 10.63, 16.09], [1.93, 3.96, 17.46], [-5.7, 6.68, 17.34], [-7.3, 5.46, 18.56], [0.16, 2.67, 18.96], [2.14, 4.92, 19.93], [-1.88, 4.67, 7.08], [0.0, 5.38, 8.32], [-3.77, 2.7, 8.22], [-1.89, 1.34, 9.48], [-1.89, 3.96, 9.56], [0.0, 7.99, 10.8], [-0.0, 5.33, 10.87], [-1.89, 4.0, 12.19], [-1.89, 1.33, 12.17], [0.0, 5.33, 13.5], [0.0, 8.0, 13.5], [-1.9, 1.34, 14.85], [-1.89, 4.01, 14.82], [0.03, 7.96, 16.21], [-0.02, 5.37, 16.2], [-1.88, 3.9, 17.46], [-1.81, 1.3, 17.63], [0.01, 5.38, 18.67], [-0.01, 7.96, 18.85], [-1.95, 4.4, 19.93], [2.41, 5.16, 33.07], [0.21, 4.72, 33.27], [0.21, 4.72, 30.91], [2.41, 5.16, 30.93], [2.41, 5.16, 28.65], [0.21, 4.72, 28.65], [0.2, 4.71, 26.37], [2.41, 5.16, 26.4], [2.41, 5.18, 24.12], [0.21, 4.72, 24.05], [0.17, 4.7, 21.77], [2.41, 5.18, 21.98], [-2.62, 8.72, 33.07], [-4.82, 8.27, 33.27], [-4.82, 8.27, 30.91], [-2.62, 8.72, 30.93], [-2.62, 8.72, 28.65], [-4.82, 8.27, 28.65], [-4.82, 8.26, 26.38], [-2.62, 8.72, 26.4], [-2.62, 8.7, 24.12], [-4.82, 8.28, 24.05], [-4.83, 8.25, 21.68], [-2.62, 8.7, 21.98], [-0.1, 6.94, 33.07], [-2.3, 6.49, 33.27], [-2.31, 6.49, 30.91], [-0.11, 6.94, 30.93], [-0.11, 6.94, 28.65], [-2.31, 6.5, 28.65], [-2.31, 6.49, 26.39], [-0.11, 6.94, 26.42], [-0.11, 6.94, 24.13], [-2.3, 6.5, 24.04], [-2.32, 6.53, 21.49], [-0.11, 6.94, 21.95], [0.52, 2.5, 33.07], [-1.68, 2.05, 33.27], [-1.68, 2.05, 30.91], [0.52, 2.5, 30.93], [0.52, 2.5, 28.65], [-1.68, 2.05, 28.65], [-1.68, 2.05, 26.38], [0.52, 2.5, 26.42], [0.5, 2.48, 24.15], [-1.68, 2.05, 24.03], [-1.7, 2.03, 21.47], [0.49, 2.47, 21.95], [-4.5, 6.05, 33.07], [-6.7, 5.61, 33.27], [-6.7, 5.61, 30.91], [-4.5, 6.05, 30.93], [-4.5, 6.05, 28.65], [-6.7, 5.61, 28.65], [-6.7, 5.61, 26.37], [-4.5, 6.05, 26.43], [-4.49, 6.06, 24.16], [-6.7, 5.6, 24.03], [-6.67, 5.65, 21.71], [-4.49, 6.07, 22.0], [-1.99, 4.27, 33.07], [-4.19, 3.83, 33.27], [-4.19, 3.83, 30.91], [-1.99, 4.27, 30.93], [-1.99, 4.27, 28.65], [-4.19, 3.83, 28.65], [-4.19, 3.83, 26.38], [-1.99, 4.27, 26.41], [-1.99, 4.28, 24.14], [-4.19, 3.83, 24.05], [-4.16, 3.85, 21.76], [-1.99, 4.26, 22.0]], "largest_force_eV_per_A": 0.063}, "notes_on_the_results": {"warnings": ["Alone, the slab of VRh₃ has rearranged, moving an atom of Rh by 2.0 Å. Its bare levels are that slab's, and the work is measured against it."]}, "run_times": ["structure search with the learned potential PET-MAD and D3 (132 atoms): 314 s on 16 vCPUs (AMD EPYC).", "r²SCAN+rVV10 relaxation of a slab in our DFT code, 7 runs (60 to 132 atoms): 35 to 1,055 s each on 16 vCPUs (AMD EPYC, Intel Xeon).", "r²SCAN+rVV10 single point of a slab in our DFT code, 7 runs (60 to 132 atoms): 56 to 791 s each on 16 vCPUs (AMD EPYC, Intel Xeon)."]}